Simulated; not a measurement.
{"formula": "Lu2ZrO5", "space_group": "Cmcm", "property": "elastic stiffness", "method": {"name": "r²SCAN, from the stresses under strains of about 1% with the atoms relaxed, at 0 K", "program": "dft", "known_error": "In our tests of r²SCAN on semiconductors and insulators without moments, the bulk modulus was typically 6% from the measured one (167 crystals), and the shear modulus 4%, mostly too high (57)."}, "notes": ["The constants are the independent ones, in Voigt's notation, with x along a and y in the plane of a and b.", "The first three moduli are a polycrystal's, as Hill's means of Reuss's and Voigt's bounds, and they give the sound speeds and the Debye temperature. The hydrostatic bulk modulus is a single crystal's, in the limit of zero pressure. The minimum conductivity is Cahill's estimate of what vibrations alone would carry in the same solid fully disordered, at high temperature, and isn't the crystal's.", "An elastically stable crystal can still have unstable vibrations.", "The remaining notes are on the crystal's structure and ground state.", "The gap in r²SCAN is typically 20 to 30% too narrow, by our tests."], "structure": {"cell": {"a": 4.059, "b": 10.937, "c": 10.772}, "sites": [["Lu", "8f", 0, 0.1397, 0.0641], ["Zr", "4c", 0, 0.8201, 0.25], ["O", "4c", 0, 0.2556, 0.25], ["O", "8f", 0, 0.0481, 0.6182], ["O", "8f", 0, 0.2948, 0.5828]], "relaxed_in": "r²SCAN", "starting_structure": "a calculated one, made by putting other elements into a structure from the Materials Project or the Crystallography Open Database and relaxing it with the learned potential PET-OMat"}, "values": {"bulk_modulus_GPa": 159, "shear_modulus_GPa": 57.4, "young_modulus_GPa": 154, "poisson_ratio": 0.34, "elastically_stable": true, "elastic_constants_GPa": {"C11": 247, "C12": 125, "C13": 100, "C22": 269, "C23": 95.2, "C33": 275, "C44": 71.3, "C55": 75.2, "C66": 21.4}, "density_g_per_cm3": 7.24, "hydrostatic_bulk_modulus_GPa": 159, "bulk_modulus_bounds_GPa": [159, 159], "shear_modulus_bounds_GPa": [49.8, 64.9], "universal_anisotropy_index": 1.5, "bulk_over_shear_modulus": 2.77, "young_moduli_along_x_y_z_GPa": [176, 197, 224], "linear_compressibilities_along_x_y_z_per_TPa": [2.2, 1.93, 2.17], "longitudinal_sound_speed_km_per_s": 5.7, "transverse_sound_speed_km_per_s": 2.82, "mean_sound_speed_km_per_s": 3.16, "debye_temperature_K": 382, "minimum_lattice_thermal_conductivity_W_per_m_K": 1.0}, "ground_state": {"method": "r²SCAN", "program": "dft", "energy_above_hull_meV_per_atom": 37, "magnetic_order": "none"}, "run_times": {"this_property": ["r²SCAN relaxation in a fixed cell for the elastic constants, 2 runs (16 atoms, 80 k-points): 11 s (4 steps) and 15 s (5 steps) on 16 vCPUs (AMD EPYC).", "r²SCAN relaxation in a fixed cell for the elastic constants, 5 runs (16 atoms, 80 k-points): from 19 s (1 step) to 54 s (5 steps) on 4 vCPUs, summing to 2.8 min.", "Together these used 18 vCPU-minutes."]}}